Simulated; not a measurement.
{"material": "amorphous SiO₂/largely crystalline HfO₂ with an oxide layer of 75% Th and 25% Ba", "family": "dipole layers between amorphous silica and largely crystalline hafnia", "design": {"dopant": "Th", "codopant": "Ba", "share": 25}, "added_cations_1e14_per_cm2": {"Ba": 1.81, "Th": 5.44}, "method": "Learned potentials made this structure. NEP89 quenched the two films, and PET-MAD relaxed them, and then, with every mass set to 25 u, melted the middle of the stack at 5000 K, held it at 3200 K for 4.5 ps, cooled it to 1400 K in 9 ps and then to 100 K, and relaxed it. r²SCAN at 500 eV (PAW, Γ point, dipole correction) then relaxed it for up to 12 steps, towards 0.12 eV/Å. Atoms tagged 0 stayed where the potentials put them, and those tagged 2 moved as one body. The undoped stacks' and crystalline oxides' values were calculated beforehand in the DFT code, with the same PAW files. A threshold shift is the vacuum step of a blank, which is the same stack with a layer of HfO₂, less this stack's.", "check_against_measurements": "This method missed its check: for six elements, differences between mean shifts were 0.32 V off, where 0.25 was allowed and predicting no change gives 0.44. That supports a large change's direction, and not its size. The other quantities are unchecked. No measured shift was compared for Ba. No measured shift was compared for Th.", "limits": "There is no silicon channel, gate metal or fixed charge, and the layer was put at the interface by hand. The potentials have no explicit long-range electrostatics. PET-MAD's energies favour large dipoles more than r²SCAN's do, so it probably exaggerates differences between layers. The slab's free faces can set its gap. The melt's height is fixed by an assumed volume for each oxide, which the added thickness mostly repeats.", "note": "This is one small glass. Its step scatters from glass to glass by 0.6 to 1.2 V, depending on the layer, so only the mean of many is a prediction. A state's shares are as the DFT code divides it among the atoms, and another division would give other shares.", "zero_of_the_shifts": "The blank only adds HfO₂ to HfO₂, which should shift nothing, yet its vacuum step lies 0.26 ± 0.05 V from that of the stack with no layer, for an unknown cause. So the zero of these shifts is unsure by about that much, and those from the blank were mostly more negative than the measured ones.", "threshold_shift_of_all_cells_V": {"mean": -0.793, "standard_error": 0.072, "cells": 128, "mean_from_the_stack_with_no_layer": -0.529}, "r2SCAN": {"vacuum_step_hafnia_less_silica_eV": 0.129, "slab_gap_eV": 3.989, "highest_filled_state_shares": {"O": 0.95, "Si": 0.0, "Hf": 0.04, "Ba": 0.0, "Th": 0.0}, "lowest_empty_state_shares": {"O": 0.55, "Si": 0.1, "Hf": 0.08, "Ba": 0.02, "Th": 0.25}, "threshold_shift_V": -0.925, "largest_force_left_eV_per_angstrom": 0.066, "dopants": {"Ba": {"effective_coordination_number": 6.08, "oxygen_bond_angstrom": 2.768, "share_of_its_oxygens_on_Si": 0.33, "share_of_its_oxygens_on_Hf": 0.8}, "Th": {"effective_coordination_number": 5.88, "oxygen_bond_angstrom": 2.363, "share_of_its_oxygens_on_Si": 0.39, "share_of_its_oxygens_on_Hf": 0.68}}, "Si_O_Si_bridges": 41, "oxygens_on_one_Si": 14, "O_O_bonds": 0}, "structure_from_the_learned_potentials": {"cell_angstrom": [10.5, 10.5, 30.0], "elements": "O Si O O Si O O O Si O O O Si Si O O Si O O Si Si Si O O O O O O O Si Si O O Si O Si Si O Si O O O O O O O Si O O Si O Si O Si O Si O O O Si O O O Si O O Si Si O O O O O O Hf O O Hf O Hf O Hf O O Hf O O O O O O Hf O O Hf Hf O O Hf O Hf O O O O O O Hf Hf Hf O Hf O Hf Hf O Hf O O O O Hf O O O Hf Hf O O Hf O O O Hf O O Hf O O O Hf O O O O Ba O Th O O O O O Ba Th O O O Th Th O O O Th Th O", "tags": "1110100111100111100000000110110111001101000010001111101001101001000010112221222212112121221121211111221121111122211211221122122112221211122212211111111111111111111111", "positions_angstrom": [[8.133, 0.564, 13.765], [7.101, 1.66, 13.158], [5.927, 6.116, 9.262], [5.727, 4.44, 7.469], [4.569, 2.186, 18.37], [9.86, 3.636, 6.069], [4.069, 10.345, 7.808], [7.614, 7.613, 10.558], [1.986, 1.985, 10.943], [7.064, 3.968, 9.941], [4.008, 3.04, 19.643], [3.89, 1.062, 5.465], [5.192, 7.603, 6.253], [5.38, 0.259, 11.239], [0.778, 6.043, 10.594], [3.156, 5.863, 9.337], [1.729, 6.62, 9.387], [2.062, 2.992, 5.818], [9.553, 6.292, 6.227], [6.739, 4.906, 8.626], [4.602, 10.347, 6.262], [10.162, 10.208, 6.695], [0.714, 2.523, 8.005], [4.682, 3.587, 5.381], [3.867, 2.398, 7.724], [6.965, 2.741, 14.367], [3.017, 10.124, 14.385], [0.279, 1.008, 5.898], [8.909, 2.254, 9.38], [8.449, 8.613, 9.543], [3.622, 2.554, 6.104], [2.002, 8.172, 9.988], [5.651, 1.267, 12.497], [6.958, 8.248, 11.95], [6.201, 0.14, 6.43], [4.479, 6.776, 9.097], [3.308, 8.512, 11.09], [0.573, 1.374, 10.442], [4.22, 1.172, 8.75], [3.052, 1.503, 9.857], [7.399, 4.626, 5.493], [4.439, 8.884, 5.555], [8.222, 4.952, 7.94], [5.248, 6.187, 5.458], [5.481, 0.999, 9.764], [1.017, 6.368, 7.934], [5.783, 4.693, 5.876], [9.318, 7.638, 8.563], [0.698, 4.997, 13.018], [0.602, 4.646, 11.445], [2.295, 1.536, 12.463], [1.854, 0.479, 13.647], [7.928, 2.41, 11.93], [8.778, 4.847, 6.393], [3.92, 10.004, 11.367], [7.301, 9.563, 6.933], [8.658, 9.953, 6.154], [1.752, 3.606, 10.991], [1.277, 1.366, 14.901], [10.303, 7.266, 7.318], [6.59, 9.729, 11.364], [10.142, 0.188, 8.249], [4.367, 7.405, 7.624], [8.339, 3.191, 10.572], [7.586, 9.566, 8.535], [0.325, 8.695, 6.665], [10.347, 1.604, 9.016], [0.586, 2.57, 6.39], [9.597, 4.115, 11.117], [6.732, 8.081, 6.53], [9.471, 9.38, 10.507], [4.524, 7.861, 10.271], [8.731, 9.504, 22.605], [5.231, 6.781, 22.804], [1.732, 8.255, 24.19], [6.957, 10.481, 20.992], [3.473, 1.86, 24.613], [10.478, 0.419, 23.083], [5.224, 4.252, 22.607], [10.478, 5.668, 23.09], [7.289, 0.883, 16.695], [5.234, 8.255, 24.194], [3.42, 0.468, 20.998], [8.29, 5.326, 18.557], [6.979, 0.417, 23.091], [5.655, 3.127, 17.616], [6.977, 1.857, 24.619], [10.423, 5.373, 21.009], [10.481, 9.55, 24.557], [1.729, 6.781, 22.802], [2.035, 9.016, 18.258], [3.924, 7.983, 18.275], [1.728, 1.531, 22.798], [7.684, 8.203, 17.027], [8.725, 3.004, 24.194], [1.817, 9.742, 20.339], [2.065, 7.694, 15.779], [4.918, 7.018, 16.632], [7.234, 2.952, 16.343], [0.01, 7.569, 14.029], [1.726, 3.003, 24.191], [6.984, 9.551, 24.567], [0.307, 0.506, 20.966], [10.367, 9.483, 16.53], [3.481, 7.111, 24.613], [0.805, 8.048, 20.488], [0.086, 6.499, 18.64], [1.546, 6.198, 20.146], [6.208, 9.792, 17.112], [0.687, 7.792, 17.217], [10.478, 1.856, 24.615], [3.479, 5.668, 23.088], [8.73, 6.782, 22.803], [5.262, 4.574, 20.446], [10.331, 4.643, 17.708], [8.728, 1.534, 22.801], [6.829, 6.321, 17.513], [1.746, 0.965, 18.891], [3.483, 9.553, 24.565], [10.482, 7.109, 24.618], [9.837, 3.231, 19.375], [8.439, 4.309, 20.394], [5.236, 9.502, 22.608], [5.229, 1.53, 22.805], [3.397, 5.527, 20.946], [8.732, 8.255, 24.191], [6.978, 5.666, 23.092], [6.798, 3.276, 20.264], [5.272, 5.725, 18.737], [3.478, 0.417, 23.088], [6.969, 4.299, 24.568], [1.735, 9.502, 22.604], [9.154, 3.392, 16.503], [5.225, 3.005, 24.193], [6.987, 5.743, 20.992], [5.867, 8.681, 18.888], [5.181, 9.994, 20.446], [8.72, 4.254, 22.61], [6.983, 7.107, 24.619], [1.726, 4.252, 22.608], [1.236, 6.042, 14.782], [10.471, 4.299, 24.564], [3.474, 4.302, 24.565], [6.714, 4.973, 16.162], [1.412, 4.473, 16.183], [9.942, 2.855, 14.105], [10.224, 6.261, 16.197], [8.638, 9.201, 14.987], [3.644, 8.525, 20.203], [2.644, 6.454, 18.202], [3.314, 5.73, 14.823], [8.277, 8.305, 12.921], [5.111, 0.691, 18.684], [8.628, 8.292, 20.408], [0.114, 8.275, 12.016], [0.594, 10.155, 13.048], [3.425, 2.229, 17.167], [1.56, 4.312, 18.894], [3.646, 4.833, 16.876], [2.189, 0.346, 16.744], [4.161, 9.506, 16.826], [5.712, 7.676, 12.792], [6.248, 9.221, 15.153], [1.353, 2.582, 20.345], [4.268, 8.056, 14.564], [2.669, 7.962, 12.454]]}, "structure_after_r2SCAN": {"cell_angstrom": [10.5, 10.5, 30.0], "elements": "O Si O O Si O O O Si O O O Si Si O O Si O O Si Si Si O O O O O O O Si Si O O Si O Si Si O Si O O O O O O O Si O O Si O Si O Si O Si O O O Si O O O Si O O Si Si O O O O O O Hf O O Hf O Hf O Hf O O Hf O O O O O O Hf O O Hf Hf O O Hf O Hf O O O O O O Hf Hf Hf O Hf O Hf Hf O Hf O O O O Hf O O O Hf Hf O O Hf O O O Hf O O Hf O O O Hf O O O O Ba O Th O O O O O Ba Th O O O Th Th O O O Th Th O", "tags": "1110100111100111100000000110110111001101000010001111101001101001000010112221222212112121221121211111221121111122211211221122122112221211122212211111111111111111111111", "positions_angstrom": [[8.139, 0.574, 13.729], [7.108, 1.654, 13.104], [5.927, 6.12, 9.249], [5.727, 4.44, 7.469], [4.429, 2.393, 18.201], [9.86, 3.636, 6.069], [4.069, 10.345, 7.808], [7.594, 7.586, 10.523], [1.99, 2.067, 10.903], [7.037, 3.948, 9.918], [3.826, 3.302, 19.418], [3.89, 1.062, 5.465], [5.192, 7.603, 6.253], [5.361, 0.249, 11.222], [0.738, 6.084, 10.527], [3.157, 5.863, 9.335], [1.742, 6.641, 9.367], [2.062, 2.992, 5.818], [9.553, 6.292, 6.227], [6.739, 4.906, 8.626], [4.602, 10.347, 6.262], [10.162, 10.208, 6.695], [0.714, 2.523, 8.005], [4.682, 3.587, 5.381], [3.867, 2.398, 7.724], [6.96, 2.806, 14.239], [3.016, 10.215, 14.279], [0.279, 1.008, 5.898], [8.898, 2.254, 9.321], [8.423, 8.607, 9.537], [3.622, 2.554, 6.104], [2.013, 8.194, 9.924], [5.649, 1.246, 12.475], [6.908, 8.212, 11.915], [6.201, 0.14, 6.43], [4.479, 6.776, 9.097], [3.291, 8.517, 11.061], [0.576, 1.426, 10.437], [4.22, 1.172, 8.75], [3.042, 1.532, 9.828], [7.399, 4.626, 5.493], [4.439, 8.884, 5.555], [8.222, 4.952, 7.94], [5.248, 6.187, 5.458], [5.478, 1.004, 9.754], [1.017, 6.368, 7.934], [5.783, 4.693, 5.876], [9.318, 7.638, 8.563], [0.594, 5.12, 12.936], [0.546, 4.697, 11.381], [2.363, 1.681, 12.419], [1.869, 0.536, 13.493], [7.938, 2.359, 11.855], [8.778, 4.847, 6.393], [3.883, 10.017, 11.336], [7.301, 9.563, 6.933], [8.658, 9.953, 6.154], [1.714, 3.684, 10.917], [1.133, 1.34, 14.722], [10.303, 7.266, 7.318], [6.547, 9.691, 11.314], [10.142, 0.188, 8.249], [4.367, 7.405, 7.624], [8.326, 3.173, 10.525], [7.586, 9.566, 8.535], [0.325, 8.695, 6.665], [10.347, 1.604, 9.016], [0.586, 2.57, 6.39], [9.556, 4.14, 11.047], [6.732, 8.081, 6.53], [9.404, 9.438, 10.477], [4.519, 7.888, 10.238], [8.514, 9.741, 22.467], [5.015, 7.018, 22.667], [1.516, 8.492, 24.052], [6.756, 10.739, 20.859], [3.257, 2.096, 24.476], [10.262, 0.656, 22.946], [5.008, 4.489, 22.47], [10.262, 5.905, 22.953], [7.087, 1.072, 16.627], [5.017, 8.491, 24.057], [3.206, 0.74, 20.852], [8.092, 5.436, 18.427], [6.763, 0.654, 22.954], [5.482, 3.357, 17.433], [6.761, 2.094, 24.481], [10.205, 5.599, 20.884], [10.265, 9.787, 24.42], [1.513, 7.018, 22.664], [1.95, 9.227, 18.151], [3.81, 8.144, 18.218], [1.512, 1.768, 22.66], [7.533, 8.314, 16.981], [8.509, 3.241, 24.057], [1.634, 9.98, 20.186], [1.961, 7.82, 15.713], [4.79, 7.178, 16.549], [7.09, 3.117, 16.205], [-0.039, 7.753, 13.967], [1.509, 3.24, 24.054], [6.768, 9.788, 24.43], [0.126, 0.745, 20.825], [10.279, 9.596, 16.466], [3.264, 7.348, 24.476], [0.597, 8.293, 20.28], [-0.139, 6.637, 18.554], [1.324, 6.432, 20.065], [6.066, 9.948, 16.996], [0.605, 7.919, 17.199], [10.261, 2.093, 24.477], [3.263, 5.905, 22.951], [8.514, 7.018, 22.666], [5.062, 4.804, 20.333], [10.107, 4.803, 17.604], [8.512, 1.771, 22.664], [6.65, 6.438, 17.365], [1.531, 1.157, 18.728], [3.267, 9.79, 24.428], [10.266, 7.345, 24.481], [9.673, 3.431, 19.302], [8.226, 4.487, 20.285], [5.02, 9.738, 22.471], [5.013, 1.767, 22.667], [3.184, 5.734, 20.808], [8.516, 8.492, 24.054], [6.762, 5.903, 22.955], [6.575, 3.48, 20.147], [5.043, 5.944, 18.627], [3.262, 0.654, 22.95], [6.752, 4.536, 24.431], [1.519, 9.739, 22.467], [9.011, 3.48, 16.428], [5.009, 3.242, 24.056], [6.783, 5.958, 20.843], [5.715, 8.917, 18.825], [4.988, 10.243, 20.327], [8.503, 4.49, 22.473], [6.767, 7.344, 24.482], [1.509, 4.489, 22.47], [1.109, 6.191, 14.707], [10.255, 4.536, 24.427], [3.258, 4.539, 24.428], [6.713, 5.16, 15.964], [1.148, 4.573, 16.043], [9.877, 2.966, 14.081], [10.077, 6.468, 16.106], [8.55, 9.169, 14.961], [3.465, 8.753, 20.123], [2.392, 6.711, 18.154], [3.141, 5.801, 14.814], [8.224, 8.288, 12.876], [4.921, 0.905, 18.551], [8.374, 8.525, 20.251], [0.053, 8.284, 11.925], [0.76, 10.171, 12.716], [3.262, 2.404, 17.014], [1.412, 4.478, 18.679], [3.29, 4.925, 16.916], [2.063, 0.459, 16.624], [4.044, 9.644, 16.731], [5.662, 7.628, 12.735], [6.161, 9.32, 15.064], [1.187, 2.772, 20.2], [4.184, 8.11, 14.506], [2.665, 7.911, 12.4]]}, "run_times": ["melt and quench of 2 cells with the learned potential PET-MAD, 64 runs (166 atoms): 2,287 to 4,981 s each on 4 vCPUs (AMD EPYC, Intel Xeon).", "r²SCAN relaxation, 128 runs (166 atoms): 161 to 1,592 s each on 16 vCPUs (AMD EPYC, Intel Xeon).", "HSE06 single point, 4 runs (166 atoms): 442 to 631 s each on 16 vCPUs (AMD EPYC)."]}